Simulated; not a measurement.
{"series": "on amorphous InGaZnO₄ with 6.9 OH per nm²: a precursor of Si binds at O–H and loses NMe₂ as HNMe₂", "what_changes": "the rest of the precursor", "about": "These values are gathered from the members' own records, and the series may have further members that aren't given here. A pair of members is compared in the methods that have both. The methods disagree on it if two put it in opposite orders, each by more than any stated margin, and it's otherwise too close to tell if one is within that margin. Signs are counted likewise. A percentage is null where the mean size is within the margin. Agreement between methods doesn't show that they're right.", "quantities": [{"quantity": "the barrier from the lowest earlier minimum on the surface to the saddle, in eV", "methods_and_checks": ["Plane-wave PAW DFT on slabs in VASP 6.6.1, with no zero-point terms. A learned potential proposed the structures, r²SCAN+rVV10 converged them, and any other method is a single point on those. This sort of step missed our check against measurements. Against 4 measured apparent activation energies, of silanes with silica's OH and of water with Al–CH₃, with zero-point terms added, r²SCAN+rVV10 was off by 0.27 eV on average (31% of their mean size), and too low in 2. On the same structures the error was 0.26 eV (30%) in HSE06-D3(BJ), 0.28 eV (33%) in rev-vdW-DF2, 0.48 eV (56%) in RPBE. Of 5 differences over 0.3 eV between those cases, r²SCAN+rVV10 had the right sign in 3, and was off by 0.45 eV (55%) on average. One reference was measured in supercritical CO₂, and one is our slope through two measured rates. No barrier of a metal precursor, or on a nitride, was checked. As a rough test of energies, one molecule's ligand exchanges in r²SCAN+rVV10 released this share of a whole cycle's measured heat, which includes the film's condensation: 72% for Al₂O₃. These checks, and any counts of repeated searches, are from calculations in our DFT code, another code. On our DFT code's structures for 81 cases, VASP's barriers and energies differed from that code's by a mean 0.016 eV in r²SCAN+rVV10 (1.4% of their mean size), by 0.009 eV or less in HSE06-D3(BJ) and RPBE (under 1%), and by 0.031 eV in rev-vdW-DF2 (3%). In the 38 quickest of 64 cases that were repeated whole, r²SCAN+rVV10's values differed by a median 0.013 eV (1%). But three of those searches ended with another path or site, and had values up to fourfold, or 1.5 eV, apart. RPBE has no dispersion term, so can put a state that dispersion binds, as it does a large adsorbed molecule, far too high. The methods' agreement is therefore also counted without it."], "members": [{"member": "SiH(NMe₂)₃", "note": "It lies at whichever site of one amorphous patch its own search chose, so a difference from another member can be that of their sites.", "r²SCAN+rVV10": 0.66, "HSE06-D3(BJ)": 0.68, "rev-vdW-DF2": 0.55, "RPBE": 0.02}, {"member": "SiMe₂(NMe₂)₂", "note": "Its own record lists a doubt. It counts from the gas bound at another site. It lies at whichever site of one amorphous patch its own search chose, so a difference from another member can be that of their sites.", "r²SCAN+rVV10": 0.88, "HSE06-D3(BJ)": 1.06, "rev-vdW-DF2": 0.95, "RPBE": 1.32}], "agreement": {"margin": 0.03, "all methods but RPBE": {"on_each_member's_sign": {"agree": 2, "disagree": 0}, "on_each_pair's_order": {"agree": 1, "disagree": 0}}, "all methods": {"on_each_member's_sign": {"agree": 1, "disagree": 0, "too_close_to_tell": 1}, "on_each_pair's_order": {"agree": 1, "disagree": 0}}, "HSE06-D3(BJ) against r²SCAN+rVV10": {"on_each_member's_sign": {"agree": 2, "disagree": 0}, "on_each_pair's_order": {"agree": 1, "disagree": 0}, "mean_difference": 0.1, "mean_absolute_difference_as_percent_of_the_mean_size": 13.0, "mean_absolute_difference_in_changes_between_members_as_percent_of_their_mean_size": 72.7}, "rev-vdW-DF2 against r²SCAN+rVV10": {"on_each_member's_sign": {"agree": 2, "disagree": 0}, "on_each_pair's_order": {"agree": 1, "disagree": 0}, "mean_difference": -0.02, "mean_absolute_difference_as_percent_of_the_mean_size": 11.7, "mean_absolute_difference_in_changes_between_members_as_percent_of_their_mean_size": 81.8}, "RPBE against r²SCAN+rVV10": {"on_each_member's_sign": {"agree": 1, "disagree": 0, "too_close_to_tell": 1}, "on_each_pair's_order": {"agree": 1, "disagree": 0}, "mean_difference": -0.1, "mean_absolute_difference_as_percent_of_the_mean_size": 70.1, "mean_absolute_difference_in_changes_between_members_as_percent_of_their_mean_size": 490.9}}}, {"quantity": "the largest rise on the whole way from the reactants to the products, any desorption included, in eV", "methods_and_checks": ["Plane-wave PAW DFT on slabs in VASP 6.6.1, with no zero-point terms. A learned potential proposed the structures, r²SCAN+rVV10 converged them, and any other method is a single point on those. This sort of step missed our check against measurements. Against 4 measured apparent activation energies, of silanes with silica's OH and of water with Al–CH₃, with zero-point terms added, r²SCAN+rVV10 was off by 0.27 eV on average (31% of their mean size), and too low in 2. On the same structures the error was 0.26 eV (30%) in HSE06-D3(BJ), 0.28 eV (33%) in rev-vdW-DF2, 0.48 eV (56%) in RPBE. Of 5 differences over 0.3 eV between those cases, r²SCAN+rVV10 had the right sign in 3, and was off by 0.45 eV (55%) on average. One reference was measured in supercritical CO₂, and one is our slope through two measured rates. No barrier of a metal precursor, or on a nitride, was checked. As a rough test of energies, one molecule's ligand exchanges in r²SCAN+rVV10 released this share of a whole cycle's measured heat, which includes the film's condensation: 72% for Al₂O₃. These checks, and any counts of repeated searches, are from calculations in our DFT code, another code. On our DFT code's structures for 81 cases, VASP's barriers and energies differed from that code's by a mean 0.016 eV in r²SCAN+rVV10 (1.4% of their mean size), by 0.009 eV or less in HSE06-D3(BJ) and RPBE (under 1%), and by 0.031 eV in rev-vdW-DF2 (3%). In the 38 quickest of 64 cases that were repeated whole, r²SCAN+rVV10's values differed by a median 0.013 eV (1%). But three of those searches ended with another path or site, and had values up to fourfold, or 1.5 eV, apart. RPBE has no dispersion term, so can put a state that dispersion binds, as it does a large adsorbed molecule, far too high. The methods' agreement is therefore also counted without it."], "members": [{"member": "SiH(NMe₂)₃", "note": "It lies at whichever site of one amorphous patch its own search chose, so a difference from another member can be that of their sites.", "r²SCAN+rVV10": 0.9, "HSE06-D3(BJ)": 0.88, "rev-vdW-DF2": 0.86, "RPBE": 0.99}, {"member": "SiMe₂(NMe₂)₂", "note": "Its own record lists a doubt. It counts from the gas bound at another site. It lies at whichever site of one amorphous patch its own search chose, so a difference from another member can be that of their sites.", "r²SCAN+rVV10": 0.88, "HSE06-D3(BJ)": 1.06, "rev-vdW-DF2": 0.95, "RPBE": 1.42}], "agreement": {"margin": 0.03, "all methods but RPBE": {"on_each_member's_sign": {"agree": 2, "disagree": 0}, "on_each_pair's_order": {"agree": 0, "disagree": 0, "too_close_to_tell": 1}}, "all methods": {"on_each_member's_sign": {"agree": 2, "disagree": 0}, "on_each_pair's_order": {"agree": 0, "disagree": 0, "too_close_to_tell": 1}}, "HSE06-D3(BJ) against r²SCAN+rVV10": {"on_each_member's_sign": {"agree": 2, "disagree": 0}, "on_each_pair's_order": {"agree": 0, "disagree": 0, "too_close_to_tell": 1}, "mean_difference": 0.08, "mean_absolute_difference_as_percent_of_the_mean_size": 11.2, "mean_absolute_difference_in_changes_between_members_as_percent_of_their_mean_size": null}, "rev-vdW-DF2 against r²SCAN+rVV10": {"on_each_member's_sign": {"agree": 2, "disagree": 0}, "on_each_pair's_order": {"agree": 0, "disagree": 0, "too_close_to_tell": 1}, "mean_difference": 0.015, "mean_absolute_difference_as_percent_of_the_mean_size": 6.2, "mean_absolute_difference_in_changes_between_members_as_percent_of_their_mean_size": null}, "RPBE against r²SCAN+rVV10": {"on_each_member's_sign": {"agree": 2, "disagree": 0}, "on_each_pair's_order": {"agree": 0, "disagree": 0, "too_close_to_tell": 1}, "mean_difference": 0.315, "mean_absolute_difference_as_percent_of_the_mean_size": 35.4, "mean_absolute_difference_in_changes_between_members_as_percent_of_their_mean_size": null}}}, {"quantity": "the saddle's energy from the gas, in eV", "methods_and_checks": ["Plane-wave PAW DFT on slabs in VASP 6.6.1, with no zero-point terms. A learned potential proposed the structures, r²SCAN+rVV10 converged them, and any other method is a single point on those. This sort of step missed our check against measurements. Against 4 measured apparent activation energies, of silanes with silica's OH and of water with Al–CH₃, with zero-point terms added, r²SCAN+rVV10 was off by 0.27 eV on average (31% of their mean size), and too low in 2. On the same structures the error was 0.26 eV (30%) in HSE06-D3(BJ), 0.28 eV (33%) in rev-vdW-DF2, 0.48 eV (56%) in RPBE. Of 5 differences over 0.3 eV between those cases, r²SCAN+rVV10 had the right sign in 3, and was off by 0.45 eV (55%) on average. One reference was measured in supercritical CO₂, and one is our slope through two measured rates. No barrier of a metal precursor, or on a nitride, was checked. As a rough test of energies, one molecule's ligand exchanges in r²SCAN+rVV10 released this share of a whole cycle's measured heat, which includes the film's condensation: 72% for Al₂O₃. These checks, and any counts of repeated searches, are from calculations in our DFT code, another code. On our DFT code's structures for 81 cases, VASP's barriers and energies differed from that code's by a mean 0.016 eV in r²SCAN+rVV10 (1.4% of their mean size), by 0.009 eV or less in HSE06-D3(BJ) and RPBE (under 1%), and by 0.031 eV in rev-vdW-DF2 (3%). In the 38 quickest of 64 cases that were repeated whole, r²SCAN+rVV10's values differed by a median 0.013 eV (1%). But three of those searches ended with another path or site, and had values up to fourfold, or 1.5 eV, apart. RPBE has no dispersion term, so can put a state that dispersion binds, as it does a large adsorbed molecule, far too high. The methods' agreement is therefore also counted without it."], "members": [{"member": "SiH(NMe₂)₃", "note": "It lies at whichever site of one amorphous patch its own search chose, so a difference from another member can be that of their sites.", "r²SCAN+rVV10": -0.6, "HSE06-D3(BJ)": -0.49, "rev-vdW-DF2": -0.5, "RPBE": 0.99}, {"member": "SiMe₂(NMe₂)₂", "note": "Its own record lists a doubt. It lies at whichever site of one amorphous patch its own search chose, so a difference from another member can be that of their sites.", "r²SCAN+rVV10": -0.45, "HSE06-D3(BJ)": -0.34, "rev-vdW-DF2": -0.31, "RPBE": 1.42}], "agreement": {"margin": 0.03, "all methods but RPBE": {"on_each_member's_sign": {"agree": 2, "disagree": 0}, "on_each_pair's_order": {"agree": 1, "disagree": 0}}, "all methods": {"on_each_member's_sign": {"agree": 0, "disagree": 2}, "on_each_pair's_order": {"agree": 1, "disagree": 0}}, "HSE06-D3(BJ) against r²SCAN+rVV10": {"on_each_member's_sign": {"agree": 2, "disagree": 0}, "on_each_pair's_order": {"agree": 1, "disagree": 0}, "mean_difference": 0.11, "mean_absolute_difference_as_percent_of_the_mean_size": 21.0, "mean_absolute_difference_in_changes_between_members_as_percent_of_their_mean_size": 0.0}, "rev-vdW-DF2 against r²SCAN+rVV10": {"on_each_member's_sign": {"agree": 2, "disagree": 0}, "on_each_pair's_order": {"agree": 1, "disagree": 0}, "mean_difference": 0.12, "mean_absolute_difference_as_percent_of_the_mean_size": 22.9, "mean_absolute_difference_in_changes_between_members_as_percent_of_their_mean_size": 26.7}, "RPBE against r²SCAN+rVV10": {"on_each_member's_sign": {"agree": 0, "disagree": 2}, "on_each_pair's_order": {"agree": 1, "disagree": 0}, "mean_difference": 1.73, "mean_absolute_difference_as_percent_of_the_mean_size": 329.5, "mean_absolute_difference_in_changes_between_members_as_percent_of_their_mean_size": 186.7}}}, {"quantity": "the adsorption energy, in eV", "methods_and_checks": ["Plane-wave PAW DFT on slabs in VASP 6.6.1, with no zero-point terms. A learned potential proposed the structures, r²SCAN+rVV10 converged them, and any other method is a single point on those. This sort of step missed our check against measurements. Against 4 measured apparent activation energies, of silanes with silica's OH and of water with Al–CH₃, with zero-point terms added, r²SCAN+rVV10 was off by 0.27 eV on average (31% of their mean size), and too low in 2. On the same structures the error was 0.26 eV (30%) in HSE06-D3(BJ), 0.28 eV (33%) in rev-vdW-DF2, 0.48 eV (56%) in RPBE. Of 5 differences over 0.3 eV between those cases, r²SCAN+rVV10 had the right sign in 3, and was off by 0.45 eV (55%) on average. One reference was measured in supercritical CO₂, and one is our slope through two measured rates. No barrier of a metal precursor, or on a nitride, was checked. As a rough test of energies, one molecule's ligand exchanges in r²SCAN+rVV10 released this share of a whole cycle's measured heat, which includes the film's condensation: 72% for Al₂O₃. These checks, and any counts of repeated searches, are from calculations in our DFT code, another code. On our DFT code's structures for 81 cases, VASP's barriers and energies differed from that code's by a mean 0.016 eV in r²SCAN+rVV10 (1.4% of their mean size), by 0.009 eV or less in HSE06-D3(BJ) and RPBE (under 1%), and by 0.031 eV in rev-vdW-DF2 (3%). In the 38 quickest of 64 cases that were repeated whole, r²SCAN+rVV10's values differed by a median 0.013 eV (1%). But three of those searches ended with another path or site, and had values up to fourfold, or 1.5 eV, apart. RPBE has no dispersion term, so can put a state that dispersion binds, as it does a large adsorbed molecule, far too high. The methods' agreement is therefore also counted without it."], "members": [{"member": "SiH(NMe₂)₃", "note": "It lies at whichever site of one amorphous patch its own search chose, so a difference from another member can be that of their sites.", "r²SCAN+rVV10": -1.27, "HSE06-D3(BJ)": -1.17, "rev-vdW-DF2": -1.05, "RPBE": 0.97}, {"member": "SiMe₂(NMe₂)₂", "note": "Its own record lists a doubt. In its adsorbed state a bond of the surface's own has already changed. It lies at whichever site of one amorphous patch its own search chose, so a difference from another member can be that of their sites.", "r²SCAN+rVV10": -1.32, "HSE06-D3(BJ)": -1.4, "rev-vdW-DF2": -1.26, "RPBE": 0.09}], "agreement": {"margin": 0.03, "all methods but RPBE": {"on_each_member's_sign": {"agree": 2, "disagree": 0}, "on_each_pair's_order": {"agree": 1, "disagree": 0}}, "all methods": {"on_each_member's_sign": {"agree": 0, "disagree": 2}, "on_each_pair's_order": {"agree": 1, "disagree": 0}}, "HSE06-D3(BJ) against r²SCAN+rVV10": {"on_each_member's_sign": {"agree": 2, "disagree": 0}, "on_each_pair's_order": {"agree": 1, "disagree": 0}, "mean_difference": 0.01, "mean_absolute_difference_as_percent_of_the_mean_size": 6.9, "mean_absolute_difference_in_changes_between_members_as_percent_of_their_mean_size": 360.0}, "rev-vdW-DF2 against r²SCAN+rVV10": {"on_each_member's_sign": {"agree": 2, "disagree": 0}, "on_each_pair's_order": {"agree": 1, "disagree": 0}, "mean_difference": 0.14, "mean_absolute_difference_as_percent_of_the_mean_size": 10.8, "mean_absolute_difference_in_changes_between_members_as_percent_of_their_mean_size": 320.0}, "RPBE against r²SCAN+rVV10": {"on_each_member's_sign": {"agree": 0, "disagree": 2}, "on_each_pair's_order": {"agree": 1, "disagree": 0}, "mean_difference": 1.83, "mean_absolute_difference_as_percent_of_the_mean_size": 140.9, "mean_absolute_difference_in_changes_between_members_as_percent_of_their_mean_size": 1660.0}}}, {"quantity": "the reaction energy, in eV", "methods_and_checks": ["Plane-wave PAW DFT on slabs in VASP 6.6.1, with no zero-point terms. A learned potential proposed the structures, r²SCAN+rVV10 converged them, and any other method is a single point on those. This sort of step missed our check against measurements. Against 4 measured apparent activation energies, of silanes with silica's OH and of water with Al–CH₃, with zero-point terms added, r²SCAN+rVV10 was off by 0.27 eV on average (31% of their mean size), and too low in 2. On the same structures the error was 0.26 eV (30%) in HSE06-D3(BJ), 0.28 eV (33%) in rev-vdW-DF2, 0.48 eV (56%) in RPBE. Of 5 differences over 0.3 eV between those cases, r²SCAN+rVV10 had the right sign in 3, and was off by 0.45 eV (55%) on average. One reference was measured in supercritical CO₂, and one is our slope through two measured rates. No barrier of a metal precursor, or on a nitride, was checked. As a rough test of energies, one molecule's ligand exchanges in r²SCAN+rVV10 released this share of a whole cycle's measured heat, which includes the film's condensation: 72% for Al₂O₃. These checks, and any counts of repeated searches, are from calculations in our DFT code, another code. On our DFT code's structures for 81 cases, VASP's barriers and energies differed from that code's by a mean 0.016 eV in r²SCAN+rVV10 (1.4% of their mean size), by 0.009 eV or less in HSE06-D3(BJ) and RPBE (under 1%), and by 0.031 eV in rev-vdW-DF2 (3%). In the 38 quickest of 64 cases that were repeated whole, r²SCAN+rVV10's values differed by a median 0.013 eV (1%). But three of those searches ended with another path or site, and had values up to fourfold, or 1.5 eV, apart. RPBE has no dispersion term, so can put a state that dispersion binds, as it does a large adsorbed molecule, far too high. The methods' agreement is therefore also counted without it."], "members": [{"member": "SiH(NMe₂)₃", "note": "It lies at whichever site of one amorphous patch its own search chose, so a difference from another member can be that of their sites.", "r²SCAN+rVV10": -1.51, "HSE06-D3(BJ)": -1.55, "rev-vdW-DF2": -1.33, "RPBE": -0.41}, {"member": "SiMe₂(NMe₂)₂", "note": "Its own record lists a doubt. It lies at whichever site of one amorphous patch its own search chose, so a difference from another member can be that of their sites.", "r²SCAN+rVV10": -1.44, "HSE06-D3(BJ)": -1.48, "rev-vdW-DF2": -1.31, "RPBE": -0.55}], "agreement": {"margin": 0.03, "all methods but RPBE": {"on_each_member's_sign": {"agree": 2, "disagree": 0}, "on_each_pair's_order": {"agree": 0, "disagree": 0, "too_close_to_tell": 1}}, "all methods": {"on_each_member's_sign": {"agree": 2, "disagree": 0}, "on_each_pair's_order": {"agree": 0, "disagree": 1}}, "HSE06-D3(BJ) against r²SCAN+rVV10": {"on_each_member's_sign": {"agree": 2, "disagree": 0}, "on_each_pair's_order": {"agree": 1, "disagree": 0}, "mean_difference": -0.04, "mean_absolute_difference_as_percent_of_the_mean_size": 2.7, "mean_absolute_difference_in_changes_between_members_as_percent_of_their_mean_size": 0.0}, "rev-vdW-DF2 against r²SCAN+rVV10": {"on_each_member's_sign": {"agree": 2, "disagree": 0}, "on_each_pair's_order": {"agree": 0, "disagree": 0, "too_close_to_tell": 1}, "mean_difference": 0.155, "mean_absolute_difference_as_percent_of_the_mean_size": 10.5, "mean_absolute_difference_in_changes_between_members_as_percent_of_their_mean_size": 71.4}, "RPBE against r²SCAN+rVV10": {"on_each_member's_sign": {"agree": 2, "disagree": 0}, "on_each_pair's_order": {"agree": 0, "disagree": 1}, "mean_difference": 0.995, "mean_absolute_difference_as_percent_of_the_mean_size": 67.5, "mean_absolute_difference_in_changes_between_members_as_percent_of_their_mean_size": 300.0}}}]}